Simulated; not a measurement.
{"title": "CH₃F breaking its C–F bond, on bare amorphous Al₂O₃", "sort": "an etchant's dissociation", "process": "chemical etching, by neutral molecules or atoms in a vacuum, with no ions, light or solvent", "equation": "the surface + CH₃F(g) → CH₃ (on 1 O) + F (on 1 Al), with the surface's O50–Al88 and O56–Al88 formed, and O67–Al75 parted", "notation": "A star marks an atom that is bound to the rest of the solid, a dot a dangling bond, and (g) one molecule or atom in the gas.", "surface": "bare amorphous Al₂O₃.", "molecules": ["CH₃F, fluoromethane"], "series": [{"series": "A molecule breaks one of its bonds on a bare surface (the surface: bare amorphous Al₂O₃)", "what_changes": "the etchant", "here": "CH₃F"}, {"series": "A molecule breaks one of its bonds on a bare surface (the etchant: CH₃F)", "what_changes": "the surface and its site", "here": "bare amorphous Al₂O₃"}], "method": {"slab": "The slab was cut from a glass that the learned potential PET-MAD-S 1.6 quenched from the melt, and that r²SCAN+rVV10 relaxed to zero stress. Its lower part is held, and carries three split water molecules. That potential placed the water, and annealed the slab, and r²SCAN+rVV10 then chose among several forms. For this record DFT relaxed all but the 52 held atoms of the slab's 99 (Al₃₆H₆O₅₇), in a periodic cell of 10.36 by 10.70 Å at 90° (1.11 nm²) that is 25 Å high. The cell's sides and the held atoms' places were set beforehand, with our DFT code, another plane-wave PAW code.", "dft": "Plane-wave PAW DFT in VASP 6.6.1, with a cutoff of 500 eV, the Γ point alone, Gaussian smearing of 0.01 eV and a dipole correction. Each gas is one molecule in a box, at the same cutoff. The PAW datasets are VASP's Al, C_GW_new, F_GW_new, H_GW and O_GW_new, whose projectors are applied in real space on slabs. Structures were converged on r²SCAN+rVV10's own forces, to 0.03 eV/Å unless a doubt says otherwise, by our optimiser, in which a learned potential only chooses the next point. Each energy is then a single point from a fresh start, with its total moment held at a whole number. Where a closed shell on a slab had orbitals that polarise easily, or a narrow gap, a start with opposed moments was tried too, and a triplet if that won, if the gap was narrow or, in r²SCAN+rVV10, if one atom had filled and empty levels close together. A molecule with a small gap was tried at other total moments. Other methods began from r²SCAN+rVV10's moments, and on a slab kept an open shell's total. The lowest state is given, and that search can miss a lower one. The values in HSE06-D3(BJ), rev-vdW-DF2 and RPBE are such single points on r²SCAN+rVV10's structures, and not those methods' own minima or saddles. RPBE has no dispersion term, so can put a state that dispersion binds, as it does a large adsorbed molecule, far too high. Short launches in RPBE start each run, seed its spins, and print the charges of r²SCAN+rVV10's orbitals, which they then hold still. Their energies and forces, of which VASP can warn, aren't used. HSE06's exact exchange is on VASP's coarser grid (PRECFOCK = Fast), which by an estimate puts about 1% of such cases off by 0.02 to 0.05 eV, or over 10% of a small value.", "search": "Paths were searched with the potential PET-MAD (PET-MAD-S 1.6, learned from r²SCAN without spin), with D3(BJ) added. From 16 choices of reacting atoms it relaxed 112 poses with the bonds half made, tried to climb from 16 of them to saddles, and drove the bonds from 10 other starts, and found 21 paths, repeats included. 4 of the lowest paths were then tried in DFT. The record gives one that runs downhill from the gas if there is one, and otherwise the lowest, preferring those without side reactions. Each saddle has a negative curvature in DFT, and was followed down on both sides. A lower path, or another reaction altogether, may exist. Any barrier between the gas and the path's start wasn't searched for in DFT. Beside those counts, a second search from 40 new starts, with another learned potential, offered DFT two further paths. The path that is given came from it. The lowest product was sought from poses of the whole gas, and then by 200 relaxations in another learned potential, with the fragments set down at random sites or as in like cases' products. DFT relaxed 4 of the forms that those searches gave. The times that are listed leave out those searches' runs on the potentials.", "zero_point_terms": "They are harmonic, from the vibrations of 11 atoms at and around the reacting bonds, with all the others held. DFT's are from central differences of 0.03 Å, which soften the turning of an X–H, so that a free H₂'s or HF's reads up to about 200i cm⁻¹. "}, "known_errors": ["This sort of step hasn't been checked against measurements. Where 17 saddles from the same search were set against experiments, mostly for small molecules on silicon and metals, r²SCAN+rVV10's energy from the gas was off by 0.38 eV on average (70% of their mean size), and too low in 16. These checks, and any counts of repeated searches, are from calculations in our DFT code, another code. The quickest 26 of 28 steps that were searched afresh in both codes had the same sort of outcome, though in one a search found only a part of the path. Their r²SCAN+rVV10 barriers and other energies differed by a mean 0.018 eV (under 2%), and by at most 0.05 eV but for two reaction energies (0.13 and 0.28 eV), whose searches probably found different products. The other 2 weren't compared.", "In a random 44 steps with a whole barrier, a harder search from another seed moved that by a mean 0.04 eV (3%), and lowered no highest saddle by over 0.05 eV, but in two it found only a barrier 0.3 or 0.5 eV (5 or 48%) higher. Of eight with a partial or stray path, it lowered one by 1.05 eV (75% of those barriers' mean). Of 11 with no barrier, it gave a saddle in one. ", "Energies are electronic ones, extrapolated to no smearing, with no zero-point, thermal or entropy terms and no spin–orbit coupling. They hold for this slab and coverage, and the slab's size wasn't varied for this case.", "The usual search tries only some starts, at nearby pairs of sites, so for a dissociation it can miss a much easier route, such as an attack from another side or by a farther atom."], "doubts": ["This is one patch of 1.1 nm² of one glass, whose sites differ from each other and from other patches'."], "reacting_bonds": {"mechanism_searched": "One C–F bond parts. The halves were drawn towards open atoms of the surface, but are free to end anywhere, or to part further.", "site_and_mechanism": "with F drawn to Al and C to O", "bonds_to_break": ["F104–C100"], "pairs_that_the_search_drew_together": ["Al75–F104", "O77–C100"]}, "outcome": "One saddle was found on the path. The lowest product found with no other bond of the gas parted is another form of CH₃ (on 1 O) + F (on 1 Al).", "values": [{"quantity": "barrier"}, {"quantity": "saddle's energy from the gas"}, {"quantity": "reverse barrier"}, {"quantity": "adsorption energy", "definition": "The energy of the adsorbed complex less that of the reactants apart. It's negative where the gas binds, before it reacts. Only places near the reacting sites were searched.", "eV": {"r²SCAN+rVV10": -0.96, "HSE06-D3(BJ)": -0.83, "rev-vdW-DF2": -0.82, "RPBE": -0.38}, "agreement": "The slab's 3 methods with dispersion agree on the sign, and span 0.14 eV, or 15% of r²SCAN+rVV10's value. RPBE, without dispersion, has the same sign as r²SCAN+rVV10.", "zero_point_term_to_add_eV": {"r²SCAN+rVV10": 0.05}}, {"quantity": "reaction energy", "definition": "The energy of the path's end less that of the reactants apart. It's negative where the step releases energy. The product is the minimum in which this path ends, and may not be the lowest.", "eV": {"r²SCAN+rVV10": -2.12, "HSE06-D3(BJ)": -2.05, "rev-vdW-DF2": -2.03, "RPBE": -1.41}, "agreement": "The slab's 3 methods with dispersion agree on the sign, and span 0.09 eV, or 4% of r²SCAN+rVV10's value. RPBE, without dispersion, has the same sign as r²SCAN+rVV10.", "zero_point_term_to_add_eV": {"r²SCAN+rVV10": 0.04}}, {"quantity": "reaction energy to the lowest product found", "definition": "The energy of the same bond's splitting, to the lowest product of a separate search over sites and conformers, which a learned potential proposed and DFT relaxed. No path to that product was calculated. This case's series take this value. In it C100 is bonded to H103, H101, H102 and O71; F104 is bonded to Al75. The lowest product also has O50–Al88 and O56–Al88 formed, and O67–Al75 parted, which its energy includes.", "eV": {"r²SCAN+rVV10": -2.87, "HSE06-D3(BJ)": -2.78, "rev-vdW-DF2": -2.8, "RPBE": -2.19}, "agreement": "The slab's 3 methods with dispersion agree on the sign, and span 0.09 eV, or 3% of r²SCAN+rVV10's value. RPBE, without dispersion, has the same sign as r²SCAN+rVV10."}], "states": {"about": "All of these are r²SCAN+rVV10's, unless a key names another method. An atom's number is its place in the cell, and a bonded neighbour is any atom within about 1.3 times the sum of the covalent radii, which at a saddle can be a mere contact. Energies count from the surface before the step, with any arriving gas far away. An imaginary wavenumber is from DFT's curvature along a direction that the optimiser's model gave, so its size is roughly a lower limit. Stiff vibrations are the harmonic ones above 1300 cm⁻¹, of the atoms around the reacting bonds alone. A slab's gap and edges are those of the whole thin slab at its k-points, surface states and underside included, so they aren't the material's own. Where a molecule has no bound empty level, its LUMO is a state of its box. The dipole is the whole cell's, and is positive where its positive end is on top. Bader's charges are from VASP's smooth valence density, in basins that critic2 found, and in tests lay up to 0.23 e from those of our DFT code (about 6% of Si's, and 10% of H's). ", "in_order": [{"state": "the surface before the step", "is": "a minimum", "bonded_neighbours_Å": {"Al75": "O77 1.69, O90 1.70, O79 1.79, O67 1.87", "O77": "Al84 1.68, Al75 1.69"}, "bader_charges_e": {"Al75": 2.46, "O77": -1.62}, "gap_eV": {"r²SCAN+rVV10": 4.3, "HSE06-D3(BJ)": 5.36}, "band_edges_from_the_vacuum_eV": {"r²SCAN+rVV10": {"highest_filled": -7.2, "lowest_empty": -2.9}, "HSE06-D3(BJ)": {"highest_filled": -8.05, "lowest_empty": -2.69}}, "dipole_e_Å": -0.66}, {"state": "the arriving gas", "is": "a molecule of CH₃F", "lengths_Å": {"F104–C100": 1.39}, "stiff_vibrations_per_cm": [1467, 1481, 1483, 3018, 3108, 3110], "bonded_neighbours_Å": {"C100": "H103 1.09, H101 1.09, H102 1.09, F104 1.39", "F104": "C100 1.39"}, "bader_charges_e": {"C100": 0.56, "F104": -0.67}, "homo_lumo_gap_eV": {"r²SCAN+rVV10": 8.3, "HSE06-D3(BJ)": 9.04}}, {"state": "the adsorbed complex", "is": "a minimum off the path, the lowest that was found with the gas whole, which may lie at another site", "energy_eV": -0.96, "lengths_Å": {"F104–C100": 1.46, "F104–Al88": 1.93, "C100–Al88": 2.91}, "stiff_vibrations_per_cm": [1461, 1465, 1472, 3053, 3172, 3198], "bonded_neighbours_Å": {"Al88": "O71 1.68, O82 1.69, O61 1.79, F104 1.93", "C100": "H103 1.09, H102 1.09, H101 1.09, F104 1.46", "F104": "C100 1.46, Al88 1.93"}, "bader_charges_e": {"Al88": 2.48, "C100": 0.4, "F104": -0.71, "sum over the atoms from the gas": -0.01}, "gap_eV": {"r²SCAN+rVV10": 4.21, "HSE06-D3(BJ)": 5.28}, "dipole_e_Å": -0.15, "other_bonds_since_the_reactants": "Al88–F104 formed"}, {"state": "the path's start", "is": "a minimum", "energy_eV": -0.61, "lengths_Å": {"F104–C100": 1.47, "Al75–F104": 1.88, "O77–C100": 3.35}, "other_bonds_since_the_reactants": "O67–Al75 parted"}, {"state": "the saddle", "is": "a saddle", "lengths_Å": {"F104–C100": 2.04, "Al75–F104": 1.78, "O77–C100": 3.05}, "imaginary_wavenumber_per_cm": 338, "stiff_vibrations_per_cm": [1401, 1413, 3094, 3292, 3328], "bonded_neighbours_Å": {"Al75": "O77 1.71, O90 1.75, O79 1.79, F104 1.78", "O77": "Al84 1.66, Al75 1.71", "C100": "H101 1.08, H102 1.08, H103 1.08", "F104": "Al75 1.78"}, "bader_charges_e": {"Al75": 2.49, "O77": -1.62, "C100": 0.02, "F104": -0.77, "sum over the atoms from the gas": -0.11}, "gap_eV": {"r²SCAN+rVV10": 2.46, "HSE06-D3(BJ)": 3.73}, "dipole_e_Å": -0.25, "other_bonds_since_the_reactants": "O67–Al75 parted"}, {"state": "the path's end", "is": "a minimum", "energy_eV": -2.12, "lengths_Å": {"F104–C100": 4.39, "Al75–F104": 1.65, "O77–C100": 3.93}, "stiff_vibrations_per_cm": [1456, 1471, 1493, 3032, 3125, 3140], "bonded_neighbours_Å": {"Al75": "F104 1.65, O90 1.75, O77 1.80, O79 1.82", "O77": "Al84 1.70, Al75 1.80, Al63 2.17", "C100": "H102 1.09, H103 1.09, H101 1.09, O82 1.47", "F104": "Al75 1.65"}, "bader_charges_e": {"Al75": 2.49, "O77": -1.65, "C100": 0.43, "F104": -0.85, "sum over the atoms from the gas": -0.25}, "gap_eV": {"r²SCAN+rVV10": 3.68, "HSE06-D3(BJ)": 4.71}, "dipole_e_Å": -0.95, "other_bonds_since_the_reactants": "O50–Al88, O56–Al88, Al63–O77 and O82–C100 formed, and Al40–O50 and O67–Al75 parted"}]}, "structures": {"about": "Positions in Å of the reacting groups and the atoms that hold them, with the vacuum along +z. The minima and saddles are r²SCAN+rVV10's. The slab is periodic in its plane, so two bonded atoms may be printed a cell apart.", "the path's start": "Al63 11.01 1.38 13.47; Al75 9.13 2.56 15.46; O77 8.61 0.97 15.30; O79 10.45 2.80 14.31; O82 11.57 -2.59 15.45; Al84 7.85 -0.01 14.16; O90 8.66 4.19 15.44; C100 11.42 1.63 16.98; H101 11.20 0.68 16.49; H102 11.69 1.49 18.03; H103 12.11 2.28 16.44; F104 10.15 2.37 17.04", "the saddle": "Al63 11.03 1.40 13.44; Al75 9.41 2.48 15.64; O77 8.57 1.07 15.16; O79 10.54 2.82 14.30; O82 11.54 -2.45 15.56; Al84 7.81 0.02 14.12; O90 8.77 4.10 15.50; C100 10.97 -0.30 16.45; H101 10.07 -0.40 15.86; H102 10.96 -0.60 17.49; H103 11.91 -0.01 16.00; F104 10.45 1.64 16.81", "the path's end": "Al63 10.89 1.35 13.65; Al75 9.44 2.64 15.67; O77 9.13 1.05 14.88; O79 10.64 2.94 14.34; O82 11.58 -2.56 15.36; Al84 7.97 0.06 14.12; O90 8.71 4.19 15.34; C100 11.26 -1.79 16.56; H101 11.03 -0.76 16.27; H102 10.39 -2.26 17.04; H103 12.12 -1.80 17.24; F104 9.89 2.33 17.23"}, "run_times": ["search for the step's paths with the learned potential PET-MAD and D3(BJ) (104 atoms): 882 s on 16 vCPUs (Intel Xeon).", "starts for a second search with the learned potential PET-MAD and D3(BJ) (104 atoms): 257 s on 8 vCPUs (Intel Xeon).", "searches for saddles and their ends with a learned potential, and not DFT (104 atoms): 62 s on one shared H100.", "single points on a second search's paths with the learned potential PET-MAD and D3(BJ) (104 atoms): 264 s on 4 vCPUs (AMD EPYC).", "r²SCAN+rVV10 relaxation in VASP, with the learned potential PET-MAD choosing the steps, 8 runs (99 to 104 atoms): 145 to 563 s each on 32 vCPUs (AMD EPYC, Intel Xeon).", "r²SCAN+rVV10 single point in VASP, after a rough start in RPBE, 11 runs (99 to 104 atoms): 154 to 272 s each on 32 vCPUs (AMD EPYC, Intel Xeon).", "r²SCAN+rVV10 relaxation of a molecule in VASP, with the learned potential PET-MAD choosing the steps (5 atoms): 391 s on 8 vCPUs (AMD EPYC).", "r²SCAN+rVV10 single point of a molecule in VASP, after a rough start in RPBE (5 atoms): 122 s on 8 vCPUs (AMD EPYC).", "r²SCAN+rVV10 search for saddles and their ends in VASP, with the learned potential PET-MAD choosing the steps (104 atoms): 3,821 s on 32 vCPUs (AMD EPYC).", "rev-vdW-DF2 single point in VASP, after a rough start in RPBE, 5 runs (99 to 104 atoms): 86 to 232 s each on 16 vCPUs (AMD EPYC, Intel Xeon).", "RPBE single point in VASP, after a rough start in RPBE, 5 runs (99 to 104 atoms): 79 to 217 s each on 16 vCPUs (AMD EPYC, Intel Xeon).", "HSE06-D3(BJ) single point in VASP, after a rough start in RPBE, 5 runs (99 to 104 atoms): 205 to 399 s each on 32 vCPUs (AMD EPYC, Intel Xeon).", "rev-vdW-DF2 single point of a molecule in VASP, after a rough start in RPBE (5 atoms): 35 s on 8 vCPUs (AMD EPYC).", "RPBE single point of a molecule in VASP, after a rough start in RPBE (5 atoms): 16 s on 8 vCPUs (AMD EPYC).", "HSE06-D3(BJ) single point of a molecule in VASP, after a rough start in RPBE (5 atoms): 29 s on 8 vCPUs (AMD EPYC).", "r²SCAN+rVV10 force constants by finite differences in VASP, 4 runs (99 to 104 atoms): 1,870 to 3,771 s each on 32 vCPUs (AMD EPYC, Intel Xeon).", "r²SCAN+rVV10 force constants by finite differences in VASP (5 atoms): 581 s on 8 vCPUs (AMD EPYC)."]}